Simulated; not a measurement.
{"formula": "Nb2VAu2", "space_group": "I4/mmm", "property": "relaxed structure and formation energy", "method": {"name": "r²SCAN", "program": "our DFT code", "known_error": "On alloys and other crystals with few anions or none in our tests, it missed measured formation enthalpies by 0.05 eV per atom and volumes by 1.5% on average. Its competing phases and elements may have used any of our builds. Put on one zero, their energies agreed within 0.13 meV per atom in nine of ten, but about one magnetic run in fifty ended in another state."}, "notes": ["A learned potential took the relaxation's first steps, and DFT finished it. No distortion of lower symmetry was looked for, except any that an order of spins or orbitals brings, so the crystal may be unstable against one.", "The values with spin–orbit coupling rest on a further run, with no atom moved. All the others leave it out. In our tests on six compounds, our DFT code and VASP differed by 0.01 eV per atom on average in the coupling's effect on the formation energy.", "The hull is built from a list of measured and predicted phases of these elements, in the same method. Most of those were relaxed by a learned potential and then loosely by DFT, which in a few left the potential's cell as it was.", "In our tests the cohesive energies of 22 transition metals missed by 0.4 eV per atom on average, and a compound carries its elements' errors in proportion.", "The states at the Fermi level are averaged over about 0.1 eV.", "The formation energy is relative to bcc Nb, bcc V and fcc Au.", "Our list of phases has no other structure of this formula, so none was compared."], "values": {"formation_energy_eV_per_atom": -0.144, "energy_above_hull_meV_per_atom": 30, "cohesive_energy_eV_per_atom": 5.02, "band_gap_eV": 0.0, "states_at_fermi_level_per_eV_per_atom": 0.77, "unenhanced_sommerfeld_coefficient_mJ_per_K2_per_mol_of_atoms": 1.82, "density_g_per_cm3": 12.48, "volume_Å3_per_atom": 16.79, "magnetic_order": "none", "formation_energy_with_spin_orbit_eV_per_atom": -0.164, "band_gap_with_spin_orbit_eV": 0.0, "states_at_fermi_level_with_spin_orbit_per_eV_per_atom": 0.79, "dimensions_of_bonding": 3, "is_polar": false, "nearest_neighbours_Å": {"Nb–V": 2.76, "Nb–Au": 2.81}, "neighbours": {"Nb": "4 V at 2.76 Å, 5 Au (4 at 2.81 and 1 at 3.20 Å) and 5 Nb (1 at 2.91 and 4 at 3.31 Å)", "V": "8 Nb at 2.76 Å, 2 Au at 3.02 Å and 4 V at 3.31 Å", "Au": "5 Nb (4 at 2.81 and 1 at 3.20 Å), 8 Au (4 at 2.85 and 4 at 3.31 Å) and 1 V at 3.02 Å"}, "lowest_mixture_of_other_formulas": [{"formula": "Nb3Au2", "space_group": "I4/mmm", "share_of_atoms": 0.667, "formation_energy_eV_per_atom": -0.193, "structure_is_from": "the Materials Project"}, {"formula": "V3Au", "space_group": "Pm-3n", "share_of_atoms": 0.213, "formation_energy_eV_per_atom": -0.121, "structure_is_from": "the Materials Project"}, {"formula": "VAu2", "space_group": "Immm", "share_of_atoms": 0.12, "formation_energy_eV_per_atom": -0.168, "structure_is_from": "the Materials Project"}], "energy_above_that_mixture_meV_per_atom": 30}, "structure": {"cell": {"a": 3.307, "c": 15.352}, "sites": [["Nb", "4e", 0, 0, 0.4051], ["V", "2a", 0, 0, 0], ["Au", "4e", 0, 0, 0.1967]], "relaxed_in": "r²SCAN", "before_relaxation": {"source": "a calculated one from the Open Quantum Materials Database", "space_group": "I4/mmm", "cell": {"a": 3.317, "c": 15.482}, "sites": [["Nb", "4e", 0, 0, 0.4063], ["V", "2a", 0, 0, 0], ["Au", "4e", 0, 0, 0.1964]]}}, "notes_on_the_results": {"notes": ["No lower state came from starting with parallel or opposed spins. The first, coarse run had moments, which died in the relaxation."]}, "run_times": {"relaxation_and_ground_state": ["The learned potential PET-OMat, first guess at the structure, which DFT may not use (5 atoms): 11 s on 4 vCPUs (AMD EPYC).", "Our DFT code, r²SCAN single point, 9 runs: from 6 s (5 atoms, 100 k-points, spin-polarised) to 29 s (10 atoms, 256 k-points, spin-polarised, light settings) on 4 vCPUs (AMD EPYC), summing to 1.9 min.", "Our DFT code, r²SCAN single point (10 atoms, 288 k-points, spin-polarised, light settings): 13 s on 16 vCPUs (AMD EPYC).", "Our DFT code, r²SCAN relaxation, 2 runs (5 atoms, 512 k-points, spin-polarised, 4 steps): 17 to 25 s each on 4 vCPUs (AMD EPYC).", "Our DFT code, r²SCAN single point with band energies (5 atoms, 576 k-points, bands at 223 k-points): 11 s on 4 vCPUs (AMD EPYC).", "Our DFT code, r²SCAN single point with density of states (5 atoms, 243 k-points, 1,944-point k-mesh for the density of states): 11 s on 4 vCPUs (AMD EPYC).", "Our DFT code, r²SCAN+SOC single point with density of states (5 atoms, 243 k-points, 1,944-point k-mesh for the density of states): 12 s on 16 vCPUs (AMD EPYC).", "Together these used 19 vCPU-minutes."]}}